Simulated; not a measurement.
{"fragment": "CHCCCH", "formula": "C4H2", "face": "Mo(110)", "about": "Part of a network of reactions for the thermal atomic layer deposition of Mo on itself. The slab was cut from the crystal at rev-vdW-DF2's lattice (a = 3.149 Å), and is 6.7 Å thick, with its lowest 50% of atoms held. In rev-vdW-DF2's tests of this slab with Cl, CO and an adatom, a finer k-mesh than the energies' moved an energy of adsorption by up to 0.03 eV (1.5%), a wider cell (where the site was the same) by 0.02 eV (0.8%), and more held layers by 0.02 eV (0.9%), where the percentages are of those energies' mean size. ", "method": "Plane-wave PAW DFT. rev-vdW-DF2 made the structures and vibrations, from starts that learned potentials proposed, and r²SCAN+rVV10, optB88-vdW and RPBE are single points on those structures. optB88-vdW is close kin to rev-vdW-DF2, so their agreement shows little, and RPBE has no dispersion, so it binds large fragments too weakly. A star marks what is adsorbed. Each fragment is alone in its cell on a clean face, where a film that grows is crowded and rough. Energies are electronic, with no zero-point energy unless they say so. The slab is Mo64, with its lowest 32 atoms held, in a cell of 1.12 nm² by 22.5 Å, with a dipole correction. Its k-mesh is 2×2 shifted for structures and 3×3 for energies, which are extrapolated from a Gaussian smearing of 0.2 eV. Each energy had a search for lower electronic states. rev-vdW-DF2's also tested for a magnet, and the other methods have spin only where it found one. Free molecules and solids were relaxed in rev-vdW-DF2 too, in cells and meshes of their own, and each method has one cutoff for them and the slab. Atoms count as bonded within 1.22 times the sum of their covalent radii plus 0.1 Å, and hollows of different stacking aren't told apart. Wavenumbers are with the slab held still, so by the reduced mass the stretch of a bond to one of its atoms is too low, by up to about half where that atom is much the lighter.", "search": "The learned potential PET-MAD relaxed 112 starts, which were made by docking it at random sites. It then tried 64 changes to the lowest. Another learned potential relaxed 144 more starts. DFT relaxed 2 of the proposed structures.", "known_errors": ["Against 9 binding energies of H, O and small molecules on Ru, Rh and Ir, derived from measurements, the mean absolute error was 0.33 eV (29% of the mean size) in rev-vdW-DF2, 0.49 (43%) in r²SCAN+rVV10, 0.33 (29%) in optB88-vdW and 0.29 (25%) in RPBE. In rev-vdW-DF2, all of them were too strong. RPBE's error is mostly that of NH₃ and two alkanes, which it binds too weakly or not at all. In rev-vdW-DF2, 7 differences between them of over 0.2 eV (0.61 on average) were 25% off, and 100% had the right sign. So rev-vdW-DF2 missed our pass mark (0.2 eV and 25%, with differences under 50% off and 85% right in sign). Trends between faces are barely tested. No measured case had a halogen, a precursor or a large ligand, or was on Mo or a compound.", "A random 75 early fragments were searched again, about three times as hard and from another seed. In rev-vdW-DF2 that found a state over 0.1 eV lower (3% of a mean formation energy) in 6 of them, by at most 0.8 eV. The larger ones among them had had about 50 to 65 starts on PET-MAD, where later ones have 112."], "adsorption_energy_eV": {"reaction": "CHCCCH(g) → CHCCCH*", "rev-vdW-DF2": -5.81, "r²SCAN+rVV10": -6.32, "optB88-vdW": -5.48, "RPBE": -4.56, "range": "1.76 eV, 32% of their mean size (0.84 eV without RPBE)", "signs": "agree"}, "formation_energy_eV": {"reaction": "4 CH4(g) → CHCCCH* + 7 H2(g)", "rev-vdW-DF2": 3.05, "r²SCAN+rVV10": 3.41, "optB88-vdW": 3.23, "RPBE": 4.45, "range": "1.40 eV, 40% of their mean size (0.36 eV without RPBE)", "signs": "agree"}, "desorption": {"about": "Whole, by detailed balance with an ideal gas, assuming that every collision sticks with no barrier, on 15 sites a nm². It may react sooner. The adsorbate's atoms vibrate harmonically on a rigid slab, with imaginary modes and those under 50 cm⁻¹ raised to that, which understates the entropy of what is loosely bound.", "°C": [200, 300, 400], "rev-vdW-DF2_zero_point_change_on_adsorbing_eV": 0.01, "free_energy_of_adsorption_at_10_Pa_eV": {"rev-vdW-DF2": [-4.47, -4.18, -3.89], "r²SCAN+rVV10": [-4.98, -4.69, -4.4], "optB88-vdW": [-4.14, -3.85, -3.56], "RPBE": [-3.22, -2.93, -2.64]}, "log10_rate_constant_per_s": {"rev-vdW-DF2": [-43.5, -32.7, -25.1], "r²SCAN+rVV10": [-49.0, -37.2, -29.0], "optB88-vdW": [-40.1, -29.9, -22.7], "RPBE": [-30.2, -21.7, -15.8], "range": [18.8, 15.5, 13.2], "range_without_RPBE": [8.9, 7.3, 6.3]}}, "in_rev-vdW-DF2": {"bonded": "C to 3 Mo (×4)", "bonds_to_the_slab_Å": {"C1–Mo(s)": [2.19, 2.29, 2.29], "C3–Mo(s)": [2.21, 2.22, 2.38], "C4–Mo(s)": [2.21, 2.22, 2.38], "C5–Mo(s)": [2.19, 2.29, 2.29]}, "own_bonds_Å": {"C1–H2": 1.1, "C1–C3": 1.43, "C3–C4": 1.42, "C4–C5": 1.43, "C5–H6": 1.1}, "bader_charge_e": -1.98, "bader_charges_e": {"C1": -0.59, "H2": 0.08, "C3": -0.48, "C4": -0.48, "C5": -0.59, "H6": 0.08}, "work_function_eV": {"clean": 4.84, "with_it": 4.56}, "d_band_centre_of_the_bonded_atoms_when_clean_eV": -0.21, "largest_move_of_a_slab_atom_Å": 0.15, "wavenumbers_cm-1": "290 294 298 350 376 435 448 494 505 688 694 789 957 969 1153 1344 2944 2945", "poses_and_their_eV_above_it_on_the_structures_mesh": [["C to 3 Mo (×4)", 0.0], ["C to 3 Mo (×2); C to 2 Mo (×2)", 0.72]], "structure_Å": "C1 0.00 0.00 1.57; H2 0.52 -0.18 2.52; C3 -1.06 0.95 1.55; C4 -1.11 2.37 1.55; C5 -2.17 3.33 1.57; H6 -2.69 3.51 2.52; Mo(s) -1.52 -0.89 0.11; Mo(s) 1.24 -0.96 0.04; Mo(s) 0.41 1.69 0.07; Mo(s) -2.57 1.64 0.07; Mo(s) -0.65 4.22 0.11; Mo(s) -3.40 4.29 0.04"}, "run_times": ["a search for a fragment's poses with the learned potential PET-MAD (70 atoms): 393 s on 16 vCPUs (Intel Xeon).", "relaxations with a learned potential, and not DFT (70 atoms): 14 s on one shared H100.", "rev-vdW-DF2 relaxation of a slab, 3 runs (64 to 70 atoms): 29 to 54 s each on 16 vCPUs (AMD EPYC).", "rev-vdW-DF2 single point on a slab, with a search for lower electronic states, 3 runs (64 to 70 atoms): 19 to 277 s each on 16 vCPUs (AMD EPYC).", "r²SCAN+rVV10 single point on a slab, with a search for lower electronic states, 2 runs (64 to 70 atoms): 123 to 267 s each on 16 vCPUs (AMD EPYC, Intel Xeon).", "optB88-vdW single point on a slab, with a search for lower electronic states, 2 runs (64 to 70 atoms): 37 to 64 s each on 16 vCPUs (AMD EPYC).", "RPBE single point on a slab, with a search for lower electronic states, 2 runs (64 to 70 atoms): 32 to 41 s each on 16 vCPUs (AMD EPYC).", "rev-vdW-DF2 force constants of an adsorbate by finite differences in the DFT code (70 atoms): 648 s on 16 vCPUs (AMD EPYC)."]}